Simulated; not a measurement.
{"formula": "BaAcCrO4", "space_group": "I4mm", "property": "magnetic ordering temperature, exchange couplings and magnons", "method": {"name": "r²SCAN linear response, with a classical Monte Carlo", "program": "The DFT code and UppASD 6.0.2"}, "notes": ["The spins are turned slightly, with all the electrons free to relax, and the energy is mapped on E = −Σ J e·e over pairs of unit vectors, so a positive J favours parallel spins.", "The magnons are from linear spin-wave theory without anisotropy.", "The response leaves out the U with which the crystal was relaxed.", "The Curie–Weiss temperature is much rougher than an ordering temperature, and can have the wrong sign where couplings compete.", "A coupling's neighbours are the number of such pairs that an atom of its first site has, on average.", "With the same couplings, quantum spins S would have mean-field and Curie–Weiss temperatures (S + 1)/S times as large as these classical ones.", "The values leave out spin–orbit coupling.", "The remaining notes are on the crystal's structure and ground state.", "In our tests on oxides, the gap in r²SCAN with a U missed measured ones by 0.5 eV on average, and was about as often too wide as too narrow.", "r²SCAN+U can choose the wrong magnetic order, or give one to a crystal that really has none."], "caution": "Some of these results are doubtful; see the notes after them.", "values": {"neel_temperature_K": 109, "mean_field_temperature_K": 264, "curie_weiss_temperature_K": -271, "model_keeps_the_order": true, "magnon_bandwidth_meV": 46, "fastest_magnon_speed_km_per_s": 20, "slowest_magnon_speed_km_per_s": 0.25, "mean_spins_with_what_they_induce_μB": {"Cr": 2.95}, "chief_couplings": [{"pair": "Cr–Cr", "distance_Å": 3.97, "neighbours": 4, "spins": "opposed", "J_meV": -17.3}, {"pair": "Cr–Cr", "distance_Å": 5.61, "neighbours": 4, "spins": "parallel", "J_meV": -0.23}, {"pair": "Cr–Cr", "distance_Å": 7.09, "neighbours": 8, "spins": "half opposed", "J_meV": 0.02}]}, "structure": {"cell": {"a": 3.97, "c": 13.023}, "sites": [["Ba", "2a", 0, 0, 0], ["Cr", "2a", 0, 0, 0.3598], ["Ac", "2a", 0, 0, 0.7182], ["O", "2a", 0, 0, 0.2016], ["O", "2a", 0, 0, 0.5209], ["O", "4b", 0, 0.5, 0.3501]], "relaxed_in": "r²SCAN+U (U = 1 eV on Cr)", "starting_structure": "a calculated one from the Alexandria database"}, "ground_state": {"method": "r²SCAN+U", "program": "dft", "energy_above_hull_meV_per_atom": 0, "magnetic_order": "antiferromagnetic"}, "notes_on_the_results": {"notes": ["In this calculation it is an insulator.", "All of one atom's couplings add up to: Cr +68.2 meV. In such a sum each counts as positive where it favours this order. The model fades them out between 7 and 14 Å, and each sum is of the faded ones, though the chief couplings are given whole. In the model, parallel spins lie 69 meV per spin above this order, with the structure held.", "In the model this order is stable against every small turn, so no spiral, canting or other order lies lower.", "In one direction its order has next to no stiffness, since its layers or chains are hardly coupled or since couplings cancel, and a lone layer or chain of such spins never quite orders. So the Monte Carlo's figure is only an estimate: the temperature at which the order spreads across the finite sample that was simulated, or across one of its layers. Whether and where the real crystal orders would depend on its anisotropy and on quantum fluctuations, which are left out.", "The response is on a k-mesh of 90 points, with a smearing of 0.05 eV.", "For Cr, Mn, Fe and Ni, r²SCAN's couplings are usually too strong (judging by Alaei et al., arXiv:2504.15764). Classical spins order too low, which partly hides that in the temperature."]}, "run_times": {"this_property": ["r²SCAN single point (14 atoms, 72 k-points, spin-polarised, light settings): 56 s on 4 vCPUs (Intel Xeon).", "r²SCAN single point with exchange couplings (14 atoms, 90 k-points, spin-polarised): 1.9 min on 16 vCPUs (Intel Xeon).", "UppASD, classical Heisenberg Monte Carlo temperature scan with the model's ground state and spin waves (2 spins and 110 couplings per cell, supercells of some thousands of spins): 3.7 min on 2 vCPUs (AMD EPYC).", "Together these used 41 vCPU-minutes."]}}